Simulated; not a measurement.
{"formula": "MnPd2Cu", "space_group": "P4/mmm", "property": "magnetocrystalline anisotropy and orbital moments", "method": {"name": "r²SCAN with spin–orbit coupling, in the projected form, by second variation, summed by tetrahedra", "program": "dft", "known_error": "On 20 ferromagnetic metals in our tests, given their measured structures and orders, it had the measured easy direction for 16 and the anisotropy constant within a factor of two for 10, but another order can reverse its sign. r²SCAN has no unique form for spins that can tilt. On 60 random magnets with small cells, in the DFT code but with smearing, older PAW data and coarser k-meshes, the spin–orbit part in its multicollinear form, which we trust less, differed from the projected form's by a median of 21%, and had the other sign for 6. In the projected form, second variation came within 10% of self-consistent runs for 56 of the 58 of those that had both."}, "notes": ["The anisotropy is for 0 K, and includes the dipolar energy. We haven't tested the orbital moments against measurements.", "The remaining notes are on the crystal's structure and ground state.", "r²SCAN can give a metal moments that are too large, or that the real one lacks, and can choose the wrong order."], "structure": {"cell": {"a": 4.002, "c": 3.5}, "sites": [["Mn", "1a", 0, 0, 0], ["Pd", "2e", 0, 0.5, 0.5], ["Cu", "1c", 0.5, 0.5, 0]], "relaxed_in": "r²SCAN", "starting_structure": "a calculated one from the Open Quantum Materials Database"}, "values": {"anisotropy_constant_MJ_per_m3": -0.32, "anisotropy_energy_meV_per_magnetic_atom": -0.11, "easy_plane_at_right_angles_to": "c", "direction_is_clear_of_the_k_point_error": true, "field_that_turns_it_out_of_the_plane_T": 0.85, "spin_magnetisation_T": 0.94, "orbital_moments_μB": {"spins along c": {"Mn": 0.012, "Pd": 0.01}, "spins along a": {"Mn": 0.011, "Pd": 0.009}}}, "ground_state": {"method": "r²SCAN", "program": "dft", "energy_above_hull_meV_per_atom": 0, "magnetic_order": "ferromagnetic"}, "notes_on_the_results": {"notes": ["Spin–orbit coupling is added to the collinear state by second variation. In r²SCAN the spin moments within atomic spheres are Mn 4.12, Pd 0.16 μB.", "The spins lie in the plane at right angles to c. Along c they cost 0.111 meV per magnetic atom more, so K = −0.316 MJ/m³, to within about 0.026 from the k-points and how they are summed.", "In meV per magnetic atom, the energy along a less that along c is made of −0.136 from spin–orbit coupling in second variation with smearing, −0.004 from removing the smearing and +0.028 from the dipolar fields between the atoms (without a sample's shape). Half the change in each element's spin–orbit energy is Mn −0.094, Pd −0.049, Cu +0.004. That splits what two elements cause together equally between them, and would add up to the first part if second order were exact.", "Orbital moments are means over a site's atoms, projected on orthogonalised (Löwdin) atomic orbitals, in second variation, and positive where parallel to the atom's spin.", "As a magnet it has no easy axis, and so no magnetic hardness.", "The dipolar part is summed over the spin density of the run without spin–orbit coupling. It leaves out each atom's field on itself, taking an atom to be all the points that lie nearest to it.", "In its projected form, r²SCAN sees the spin density only along the direction that is being tested, so a tilt of the spins away from that direction has no exchange field.", "The finest k-mesh has 5,488 points. The directions' energies are summed on it by tetrahedra, which have no smearing but converge more slowly with the k-mesh. The density, the spin and orbital moments and the elements' shares have a Gaussian smearing of 0.1 eV. The PAW data and the cutoff, of 528 eV, are the defaults of the DFT code."]}, "run_times": {"this_property": ["r²SCAN single point (4 atoms, 686 k-points, spin-polarised): 13 s on 4 vCPUs (Intel Xeon).", "NumPy and SciPy, dipolar sum over the spin density: 2 s on 4 vCPUs (Intel Xeon).", "r²SCAN single point with force-theorem magnetic anisotropy, continued from the converged state (4 atoms, 686 k-points, 5,488-point k-mesh for the non-self-consistent bands, spin-polarised): 96 s on 4 vCPUs (Intel Xeon).", "Together these used 7.4 vCPU-minutes."]}}